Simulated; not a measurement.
{"formula": "Ag2BiGaS4", "space_group": "Pmn2_1", "property": "orbital make-up of the electronic states", "method": {"name": "r²SCAN, with Löwdin's projections of the states", "program": "our DFT code", "known_error": "In our tests on 61 crystals, our DFT code and VASP agreed within 0.05 eV on a centre and 1 point on a share nine times in ten, but another choice of orbitals often changes a share by 10 to 60% of itself, and typically moves a centre by 0.1 eV, or by 0.3 for an early metal's d and 0.7 for a metal's p."}, "notes": ["Our DFT code projects the states on free atoms' orbitals, made orthogonal by Löwdin's method, and our own script averages over energy, so counts and shares are approximate.", "A shell's centre is the mean energy of the middle 80% of its filled states, over all its element's atoms, and its marks are the means around their 10% and 90% points. Its count includes its share of the bonds, so a formally empty shell has one too.", "Energies are from the valence-band top, and states are counted down to −12 eV, or −17 for Bi 6s, Bi 6p, Ga 4s, Ga 4p and S 3p. A shell may have gaps between its marks, so its centre is a mean and needn't be a level. Weight in a distant band can pull a mark far out, and the centre too.", "The shares of the highest filled and the lowest empty state are means over any states that are degenerate with them. Those within 0.3 eV can differ, since a flatter band nearby can outweigh that state.", "The rest of the states lies in shells that aren't named, such as most elements' outer s, or in no orbital, as between the atoms. Most metals' empty p shells aren't projected on, so their neighbours' counts and shares take in part of that weight.", "These states are calculated without spin–orbit coupling, which would split Bi 6p.", "The remaining notes are on the crystal's structure and ground state.", "r²SCAN puts Cu's and Ag's filled d levels too high, so such a compound's gap is typically 0.6 to 1.1 eV too narrow, and can close.", "With spin–orbit coupling a gap in r²SCAN is usually too narrow, so it needn't be nearer the real one than the gap without."], "structure": {"cell": {"a": 8.981, "b": 6.713, "c": 6.372}, "sites": [["Ag", "4b", 0.2525, 0.1904, 0], ["Bi", "2a", 0, 0.2894, 0.478], ["Ga", "2a", 0, 0.6644, 0.9985], ["S", "2a", 0, 0.3396, 0.8871], ["S", "2a", 0, 0.6616, 0.3638], ["S", "4b", 0.2084, 0.8213, 0.8944]], "relaxed_in": "r²SCAN", "starting_structure": "a calculated one from the Alexandria database"}, "values": {"filled_shells": {"Ag 4d": {"electrons_per_atom": 9.8, "centre_eV": -2.87, "lower_mark_eV": -4.1, "upper_mark_eV": -1.0}, "Bi 6s": {"electrons_per_atom": 1.9, "centre_eV": -10.47, "lower_mark_eV": -13.9, "upper_mark_eV": -4.1}, "Bi 6p": {"electrons_per_atom": 2.2, "centre_eV": null, "lower_mark_eV": null, "upper_mark_eV": -1.3}, "Ga 4s": {"electrons_per_atom": 1.0, "centre_eV": -8.16, "lower_mark_eV": -13.7, "upper_mark_eV": -4.4}, "Ga 4p": {"electrons_per_atom": 1.7, "centre_eV": null, "lower_mark_eV": null, "upper_mark_eV": -1.5}, "S 3p": {"electrons_per_atom": 4.7, "centre_eV": -2.76, "lower_mark_eV": -5.2, "upper_mark_eV": -0.4}}, "shares_within_0.3_eV_of_the_valence_band_top_percent": {"S 3p": 68, "Ag 4d": 24, "Bi 6p": 3, "Bi 6s": 1, "Ga 4p": 1, "the rest": 3}, "shares_within_0.3_eV_of_the_conduction_band_bottom_percent": {"Bi 6p": 53, "S 3p": 20, "Ga 4s": 5, "Ga 4p": 4, "Ag 4d": 2, "Bi 6s": 1, "the rest": 15}, "shares_of_the_highest_filled_state_percent": {"S 3p": 68, "Ag 4d": 29, "Bi 6p": 1, "the rest": 3}, "shares_of_the_lowest_empty_state_percent": {"Bi 6p": 55, "S 3p": 16, "Ga 4s": 5, "Ga 4p": 4, "Ag 4d": 2, "Bi 6s": 1, "the rest": 16}}, "ground_state": {"method": "r²SCAN", "program": "our DFT code", "energy_above_hull_meV_per_atom": 54, "magnetic_order": "none"}, "notes_on_the_results": {"notes": ["Part of Bi 6p lies far down, among the s bands, which pull its lower mark down to −10.9 eV, and can pull its centre too, which comes out at −4.13 eV, so neither is given as a value.", "Part of Ga 4p lies far down, among the s bands, which pull its lower mark down to −13.1 eV, and can pull its centre too, which comes out at −6.49 eV, so neither is given as a value."]}, "run_times": {"this_property": ["Our DFT code, r²SCAN single point with density of states (16 atoms, 48 k-points, 567-point k-mesh for the density of states): 60 s on 16 vCPUs (AMD EPYC)."]}}